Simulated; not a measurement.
{"formula": "Y3Mg3PdPt2", "space_group": "P-62m", "property": "electric field gradients and quadrupole couplings", "method": {"name": "r²SCAN", "program": "our DFT code", "known_error": "These runs use's own PAW data, which differ from the ground state's."}, "notes": ["The gradients are for atoms at rest. Vzz is the tensor's principal value of largest size. A coupling is the size of eQVzz/h, for the isotope's tabulated quadrupole moment Q (Stone, IAEA, INDC(NDS)-0833, 2021).", "Spin–orbit coupling is left out, which can move the gradients at and beside Pt. In our tests it moved some heavy elements' by next to nothing, and Bi's in Bi₂Se₃ by over half.", "We haven't compared a gradient at Pt with measurement, so the known error doesn't cover it."], "caution": "Some of these results are doubtful; see the notes after them.", "values": {"sites": {"Y": {"Vzz_1e21_V_per_m2": 3.64, "asymmetry": 0.15}, "Mg": {"Vzz_1e21_V_per_m2": -0.41, "asymmetry": 0.83, "isotope": "25Mg", "quadrupole_coupling_size_MHz": 1.98, "highest_NQR_line_MHz": 0.54}, "Pd": {"Vzz_1e21_V_per_m2": 3.19, "asymmetry": 0.0, "isotope": "105Pd", "quadrupole_coupling_size_MHz": 50.9, "highest_NQR_line_MHz": 15.3}, "Pt": {"Vzz_1e21_V_per_m2": 18.1, "asymmetry": 0.0, "Vzz_axis": "along c"}}}, "structure": {"cell": {"a": 7.43, "c": 4.013}, "sites": [["Y", "3f", 0.415, 0, 0], ["Mg", "3g", 0.7548, 0, 0.5], ["Pd", "1a", 0, 0, 0], ["Pt", "2d", "1/3", "2/3", 0.5]], "relaxed_in": "r²SCAN", "starting_structure": "a calculated one from the Open Quantum Materials Database"}, "ground_state": {"method": "r²SCAN", "program": "our DFT code", "energy_above_hull_meV_per_atom": 2, "magnetic_order": "none"}, "notes_on_the_results": {"notes": ["By Löwdin's projections in our DFT code, Pt's d orbitals hold 9.17 electrons, and dxy + dx²−y² − (dxz + dyz)/2 − dz² is +0.03, with z along the axis of Vzz. These counts move charge from anions to cations, so they compare only between sites with like neighbours, and to about 0.03 electron. A positive imbalance makes Vzz more positive, but uneven p orbitals, which aren't counted, often outweigh it.", "The gradient at Pd and Pt is what is left of large parts that cancel. In our repeats of gradients over 0.3 × 10²¹ V/m² that passed our other checks, our DFT code's and VASP's sizes differed by over a quarter at 3 of 36 sites of Pd.", "At Y, Mg and Pd, a coarser mesh of k-points may change the gradient by up to a quarter, or by 0.04 × 10²¹ V/m² where it is small.", "Where the asymmetry is near 1, Vzz's sign and axis say little."]}, "run_times": {"this_property": ["Our DFT code, r²SCAN single point with electric field gradients (9 atoms, 2,420 k-points): 2.2 min on 4 vCPUs (Intel Xeon).", "Our DFT code, r²SCAN single point with electric field gradients on a coarser k-mesh as a check (9 atoms, 1,296 k-points): 1.9 min on 4 vCPUs (Intel Xeon).", "Our DFT code, r²SCAN single point (9 atoms, 588 k-points): 27 s on 4 vCPUs (AMD EPYC).", "Together these used 18 vCPU-minutes."]}}